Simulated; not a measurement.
{"formula": "As2O5", "space_group": "P2_12_12_1", "property": "point defect", "of": {"defect": "As vacancy", "site": ["As", "4a", 0.1221, 0.6528, 0.902]}, "method": {"name": "r²SCAN supercell at one k-point, searched from several starting structures in PBEsol, corrected for its size, and set against HSE06's band edges", "program": "VASP 6.6.1, with our DFT code for the band edges and the permittivity, and pydefect 0.10.1 for the correction"}, "notes": ["The remaining notes are on the crystal's structure and ground state.", "The gap in r²SCAN is typically 20 to 30% too narrow, by our tests."], "caution": "Some of these results are doubtful; see the notes after them.", "structure": {"cell": {"a": 4.643, "b": 8.49, "c": 8.692}, "sites": [["As", "4a", 0.1156, 0.0326, 0.284], ["As", "4a", 0.1221, 0.6528, 0.902], ["O", "4a", 0.0492, 0.0049, 0.4748], ["O", "4a", 0.0965, 0.3161, 0.5408], ["O", "4a", 0.1392, 0.1088, 0.7538], ["O", "4a", 0.1755, 0.52, 0.3306], ["O", "4a", 0.2109, 0.2233, 0.2525]], "relaxed_in": "r²SCAN", "starting_structure": "a measured one from the Crystallography Open Database"}, "values": {"host_band_gap_eV": 3.77, "stable_charges": [1, 0, -1, -3, -4], "further_charges_may_be_stable": true, "transition_levels": [{"charges": "+1/0", "above_valence_band_eV": 1.79, "below_conduction_band_eV": 1.98}, {"charges": "0/-1", "above_valence_band_eV": 2.42, "below_conduction_band_eV": 1.34}, {"charges": "-1/-3", "above_valence_band_eV": 2.98, "below_conduction_band_eV": 0.79}, {"charges": "-3/-4", "above_valence_band_eV": 3.4, "below_conduction_band_eV": 0.37}], "formation_energy_with_fermi_level_at_valence_band_top_eV": {"+1": 6.6, "0": 8.39, "-1": 10.81, "-2": 14.01, "-3": 16.77, "-4": 20.17, "-5": 24.11}, "formation_energy_with_fermi_level_in_mid_gap_eV": 8.39, "growth_for_these_energies": {"chemical_potentials_from_elements_at_0_K_eV": {"As": -1.65}, "in_equilibrium_with": ["solid AsO₂ from the Materials Project"]}, "unpaired_electrons": {"+1": 0, "0": 1, "-1": 0, "-3": 0, "-4": 1}}, "ground_state": {"method": "r²SCAN", "program": "our DFT code", "energy_above_hull_meV_per_atom": 0, "magnetic_order": "none"}, "notes_on_the_results": {"notes": ["Charges from +3 to −5 were calculated, in a supercell of 84 atoms whose images lie 9.7 Å apart. There, at one mean-value k-point, away from Γ, VASP relaxed 84 defect structures with PBEsol, and then, with r²SCAN, the best at each charge that the defect held. A relaxation stops, often at its first step in the second functional, once it is predicted to gain under 4 meV more in the first or 8 meV in the second, and that gain is counted. One that runs out of steps may have up to 50 meV left. The size correction (after Kumagai and Oba) uses a static permittivity of 7.9 to 10.5 by axis. Of two sites it is on the one that is lowest at a charge of −5, by 1.43 eV in PBEsol. Its other charges were started only there, and on another site its levels may differ.", "Aligned by the mean electrostatic potential, HSE06's valence-band top lies 0.91 eV below r²SCAN's, and its conduction-band bottom 0.38 eV above r²SCAN's, whose gap is 2.48 eV with the supercell's settings. Unless it is said below, a deep level stays put while those edges move, so its depth changes by that edge's shift.", "The level (−1/−3) takes more than one electron at once (negative U), and there the charge −2 lies 0.22 eV higher.", "At a charge of −4, with one unpaired electron and 92% of the atoms' spin on two O, its 6 nearest O (at first 1.79 to 1.86 Å away) move by up to 0.7 Å outwards and 0.1 Å inwards. At a charge of −3, one O atom nearby moves 2.5 Å, into the empty site, and then has 2 O at 1.41 to 1.46 Å. At a charge of −1, its 6 nearest O (at first 1.79 to 1.86 Å away) move by up to 0.1 Å outwards and 0.2 Å inwards, and 4 atoms have between them formed 2 O–O bonds of 1.43 Å. At a charge of 0, with one unpaired electron and 94% of the atoms' spin on two O, its 6 nearest O (at first 1.79 to 1.86 Å away) move about 0.1 Å inwards, and 4 atoms have between them formed 2 O–O bonds of 1.43 Å. At a charge of +1, its 6 nearest O (at first 1.79 to 1.86 Å away) move about 0.1 Å inwards, and 6 atoms have between them formed 3 O–O bonds of 1.44 Å.", "By these energies the crystal can't form from O₂ at 1000 K and 1 bar (−1.10 eV for O), so the growth that needs the least of that gas is taken, whether or not it is the best.", "At a charge of +1 the defect can capture an electron from the conduction-band bottom, which frees 1.98 eV. Its luminescence isn't settled, since with the atoms held the charge of 0 didn't stay on the defect, so these numbers are only for information. The atoms then move, by 3.2 amu^½ Å in mass-weighted distance, and give 2.02 eV to phonons, which is more than that, so it gives off no light. Of that relaxation, 0.19 eV is the correction for the cell's size, mostly for the ions' polarisation beyond it. The motion and its forces are only those within the cell. By the forces that set off that motion, the phonons' mean energy is 11 meV, and so the Huang–Rhys factor is 181. The two states' parabolas cross 0.00 eV up, which is the classical barrier to capture without light. Any error in HSE06's gap passes into these energies.", "At a charge of +1 at least one starting structure didn't settle, or rearranged the whole cell, and is left out. At a charge of −3 or above, the vacancy's holes can bond the anions around it in many ways. So further starting structures brought those anions together, or moved one towards the empty site. The most promising new structures, if any, were also relaxed in r²SCAN, and count where it finds them clearly lower. A still lower one isn't ruled out.", "At a charge of +3, but for the move of the valence-band top to HSE06's, holes are bound hardly more deeply than in the perfect crystal, if at all, and may lie on the host. So that charge isn't counted. The closed shell at a charge of −5 didn't come out stable, but may be, since in r²SCAN the size correction and the valence-band top's move to HSE06's come to over two thirds of its level's height. Whether a charge more positive than +1 is stable isn't known, since that turns on an energy that this method can't give.", "These numbers aren't settled, and are only for information. With the Fermi level at the valence-band top, the formation energy came out at 4.13 eV at a charge of +3 and 5.39 eV at +2. Counted from the valence-band top, the runs put the level (+3/+1) at 1.24 eV.", "At a charge of −5, where it isn't stable, the last carriers may be the band's own, which only so small a cell holds near the defect. The size correction reaches 5.5 eV, so the energy at a charge of −3, −4 and −5 is less sure. The level (−3/−4) lies inside r²SCAN's own conduction band, and would leave the gap if it moved with that edge to HSE06's. Only the nearest neighbours are listed, so longer bonds may be left out. HSE06 often makes so wide a gap too narrow, by a few tenths of an eV or, in the widest, by over 2 eV, so levels may lie further from one edge or both than is given, and one just inside the true gap may be missed. The edges' error also passes into the formation energies of charged states, and of those with a shallow or localised carrier."], "on_the_method": {"known_error": "This sort of defect wasn't checked systematically, but donors' levels deeper than 0.1 eV were 0.4 eV from measured ones on average, and anion vacancies' 0.6 eV; formation energies were 0.5 eV off for Schottky and Frenkel pairs, nearly all in halides, and a like calculation of neutral oxygen vacancies was 0.8 eV off."}}, "run_times": {"this_property": ["Our DFT code, r²SCAN single point (28 atoms, 45 k-points): 20 s on 4 vCPUs (Intel Xeon).", "Our DFT code, HSE06 single point (28 atoms, 45 k-points): 86 s on 16 vCPUs (AMD EPYC).", "Our DFT code, r²SCAN single point with band energies (28 atoms, 72 k-points, bands at 4 k-points): 37 s on 4 vCPUs (Intel Xeon).", "Our DFT code, r²SCAN DFPT Γ-point phonons, permittivity and Born charges with their ground state (28 atoms, 54 k-points, further k-points of its own for the field's response): 2.8 min on 16 vCPUs (AMD EPYC).", "pydefect, finite-size charge corrections, 96 runs: 2 to 5 s each on 4 vCPUs, summing to 4.3 min.", "Its runs, timed or not, include those on the perfect crystal, and any on an element, but not those behind its hull of competing phases."]}}